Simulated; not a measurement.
{"formula": "LiLa2HO3", "space_group": "Immm", "property": "dielectric response", "method": {"name": "r²SCAN perturbation theory, at 0 K", "program": "dft", "known_error": "In our tests against measurements, in r²SCAN, electronic permittivities of main-group and closed-shell compounds were typically 4% too high (65 crystals), and static ones from 20 to 40 were 16% off (20, mostly measured at room temperature), but no tested crystal was molecular or hydrogen-bonded."}, "notes": ["Any group that turns in the real crystal, and would add to the static permittivity, is held here in one orientation.", "The indices and the reflectance, at normal incidence, hold well below the gap and above the vibrations, and the polarisability is by Clausius and Mossotti's relation. A single permittivity is a mean over directions, and the single index and the reflectance follow from the mean electronic permittivity. The principal indices are listed lowest first, and the birefringence is their spread.", "Tensors have x along a and y in the plane of a and b, and a Born tensor is that of the atom at its site's listed position, with a row for each direction of the field. An element's sites are numbered in the structure's order.", "The listed frequencies are harmonic, at Γ and transverse, with each degenerate set given once. Stability away from Γ wasn't calculated.", "The remaining notes are on the crystal's structure and ground state.", "The gap in r²SCAN is typically 20 to 30% too narrow, by our tests."], "caution": "Some of these results are doubtful; see the notes after them.", "values": {"static_permittivity": 32.8, "electronic_permittivity": 4.96, "ionic_permittivity": 27.9, "refractive_index": 2.23, "principal_refractive_indices": [2.166, 2.219, 2.297], "birefringence": 0.13, "reflectance_below_the_gap": 0.145, "electronic_polarisability_Å3_per_formula_unit": 11.8, "static_permittivity_tensor": [[33.9, 0, 0], [0, 26.6, 0], [0, 0, 38.0]], "electronic_permittivity_tensor": [[4.92, 0, 0], [0, 4.69, 0], [0, 0, 5.27]], "born_charges_e": [{"site": "Li", "mean": 0.92, "tensor": [[0.92, 0, 0], [0, 0.86, 0], [0, 0, 0.97]]}, {"site": "La", "mean": 4.09, "tensor": [[4.09, 0, 0], [0, 3.69, 0], [0, 0, 4.5]]}, {"site": "O1", "mean": -2.67, "tensor": [[-3.25, 0, 0], [0, -1.84, 0], [0, 0, -2.94]]}, {"site": "O2", "mean": -2.74, "tensor": [[-2.62, 0, 0], [0, -2.67, 0], [0, 0, -2.93]]}, {"site": "H", "mean": -0.95, "tensor": [[-0.61, 0, 0], [0, -1.07, 0], [0, 0, -1.17]]}], "infrared_active_frequencies_cm-1": [155, 180, 183, 260, 287, 330, 418, 472, 657, 830, 976, 1348], "permittivity_that_each_adds": [8.07, 8.04, 6.92, 2.36, 1.29, 0.05, 0.25, 0.28, 0.15, 0.26, 0.19, 0.03], "other_optical_frequencies_cm-1": [94, 99, 225, 232, 268, 390], "highest_polar_longitudinal_frequency_cm-1": 1365}, "structure": {"cell": {"a": 3.569, "b": 3.77, "c": 12.906}, "sites": [["Li", "2a", 0, 0, 0], ["La", "4i", 0, 0, 0.3636], ["O", "2d", 0.5, 0, 0.5], ["O", "4i", 0, 0, 0.1768], ["H", "2b", 0, 0.5, 0.5]], "relaxed_in": "r²SCAN", "starting_structure": "a calculated one from the Materials Project"}, "ground_state": {"method": "r²SCAN", "program": "dft", "energy_above_hull_meV_per_atom": 0, "magnetic_order": "none"}, "notes_on_the_results": {"notes": ["The k-mesh may be coarse for the vibrations. It wasn't refined further, since a small error in their forces would change the static permittivity by under 4%.", "Of the 27.9 that the ions add to the mean permittivity, 8.07 comes from the vibration at 155 cm⁻¹ (kinetic energy 88% O and 11% La), 8.04 from that at 180 cm⁻¹ (57% Li and 41% O) and 6.92 from that at 183 cm⁻¹ (84% O and 14% La). The polar vibrations' mean frequency, weighted by what each adds and taken over inverse squares, is 182 cm⁻¹.", "The lowest optical vibration's kinetic energy is 99% La, and the highest one's 96% H.", "The structure's symmetry forbids piezoelectricity."]}, "run_times": {"this_property": ["r²SCAN DFPT Γ-point phonons, permittivity and Born charges with their ground state (7 atoms, 100 k-points, further k-points of its own for the field's response): 30 s on 4 vCPUs (AMD EPYC)."]}}